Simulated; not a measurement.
{"formula": "LaS2Br2", "space_group": "C2/m", "property": "refractive index and optical absorption", "method": {"name": "r²SCAN+rVV10 by independent particles, moved to HSE06's gap, without excitons, local fields, phonons or spin–orbit coupling", "program": "dft", "known_error": "In our tests on 54 crystals with direct gaps over 1.2 eV, it missed the refractive index measured below the gap by 3% on average, while Abbe numbers were about a quarter too high, and absorption near the edge was often only half the measured."}, "notes": ["Local fields would lower the index and the absorption most for light polarised perpendicular to its layers. In our tests on four layered semiconductors, that index less the one within the layers was 0.2 to 0.6 too high, so a large birefringence may be half the real one, and a small one many times too small or of the wrong sign. r²SCAN+rVV10 misplaces the f levels of La, so the transitions from or to them are unreliable.", "The onsets share the error of HSE06's gap. In our tests on 150 semiconductors to which it gave 1 to 4 eV, HSE06 missed the measured gap by 0.3 eV on average, and was up to about 1 eV too narrow in ionic ones.", "Coordinates of k are in the reciprocal axes of the conventional cell.", "The remaining notes are on the crystal's structure and ground state.", "The gap in r²SCAN+rVV10 is typically 20 to 30% too narrow, by our tests."], "caution": "The crystal's structure or ground state is in some doubt; see the notes after the results.", "structure": {"cell": {"a": 7.506, "b": 14.648, "c": 6.952, "beta": 111.77}, "sites": [["La", "4g", 0, 0.1654, 0], ["S", "4i", 0.0852, 0, 0.2683], ["S", "4i", 0.2494, 0, 0.1008], ["Br", "8j", 0.2356, 0.1985, 0.7391]], "relaxed_in": "r²SCAN+rVV10", "starting_structure": "a calculated one, made by putting other elements into a structure from the Materials Project or the Crystallography Open Database and relaxing it with the learned potential PET-OMat"}, "values": {"refractive_index_at_long_wavelengths": 2.0, "electronic_permittivity": 4.01, "refractive_index_at_589_nm": 2.12, "refractive_index_at_589_nm_by_polarisation": {"along b": 2.02, "at 32° from c": 2.11, "at 54° from a": 2.22}, "birefringence_at_long_wavelengths": 0.122, "birefringence_at_589_nm": 0.201, "abbe_number": null, "onset_of_direct_absorption_at_1_per_μm_eV": 2.44, "onset_above_band_gap_eV": 0.04, "onset_of_direct_absorption_at_10_per_μm_eV": 3.31, "direct_absorption_at_589_nm_per_μm": 0, "efficiency_of_an_ideal_solar_cell_0.5_μm_thick_by_direct_absorption_percent": 5.5}, "ground_state": {"method": "r²SCAN+rVV10", "program": "dft", "energy_above_hull_meV_per_atom": 122, "magnetic_order": "none"}, "notes_on_the_results": {"notes": ["Every transition is moved up by 0.70 eV, which makes the least direct gap 2.42 eV, as in HSE06. That is also its band gap, to within 0.02 eV.", "The transition across r²SCAN+rVV10's least direct gap, at the zone-boundary point k = (0, 1, 0.5), is weak: its Kane energy 2|p|²/m is 0.01 eV, as a mean over polarisations. The first transition at that point whose mean Kane energy is 1 eV or more lies 1.22 eV higher.", "Some polarisation reaches 1 per μm at 2.42 eV, and each has done so by 3.26 eV. But they don't all reach it at once until 3.46 eV.", "Up to 9 eV, the mean ε₂, smoothed by 0.1 eV, has 6 peaks, of which the lowest in energy and the most prominent are 4.5 at 3.7 eV, 1.9 at 4.7 eV, 3.3 at 5.8 eV and 4.6 at 7.6 eV.", "The mean index rises by 0.0589 from 656 to 486 nm, for an Abbe number of 19.0, which doesn't count, since the crystal absorbs at or near those wavelengths.", "Sunlight (AM1.5G) offers 7.5 mA/cm² above the band gap of 2.40 eV, of which a film 500 nm thick on a mirror, with no reflection at its front, absorbs 2.9. With only the radiative loss of a perfect absorber with that gap, a film's efficiency would be 5.5%.", "The remaining notes are on the crystal's structure and ground state.", "The crystal's relaxation moved far from the starting structure.", "Another structure of this formula, one from Alexandria in space group P-1, lies 16 meV per atom below the crystal."]}, "run_times": {"this_property": ["HSE06 single point with band energies (10 atoms, 36 k-points, bands at 8 k-points): 23 s on 16 vCPUs (AMD EPYC).", "r²SCAN+rVV10 single point with independent-particle optics (10 atoms, 48 k-points, 122 bands, k·p interpolation between the k-points): 40 s on 4 vCPUs (AMD EPYC).", "r²SCAN+rVV10 single point with independent-particle optics (10 atoms, 48 k-points, 1 k-point for the optics, 45 empty bands): 47 s on 4 vCPUs (Intel Xeon).", "Together these used 12 vCPU-minutes."]}}